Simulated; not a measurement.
{"formula": "Cu2MgSnTe4", "space_group": "I-42m", "property": "infrared spectrum", "method": {"name": "r²SCAN+rVV10, from the harmonic vibrations at Γ and the Born charges, with the response to a field in r²SCAN", "program": "dft", "known_error": "In our tests of r²SCAN on 200 measured infrared and Raman lines of 41 crystals, half of the frequencies were within 1.6% and nine in ten within 7%, soft ones worst, but no intensity was compared with a measurement."}, "notes": ["By symmetry, the optical modes are 2A1 + 2B1, seen in Raman spectra alone; 4B2 + 6E, seen in both Raman and infrared spectra; and A2, seen in neither.", "Only a few kinds of bond are examined in naming a mode's motion, so it may also stretch others.", "The lines are at their harmonic, transverse frequencies. Stability away from Γ wasn't calculated. Intensities are areas, averaged over directions and for a mole of the formula as it's written. A relative one has the largest as 100, and is null where symmetry forbids the line. Brackets give the direction of the field that is absorbed. Only the main shares of the kinetic energy are given.", "The remaining notes are on the crystal's structure and ground state.", "The ground state's two gaps alone don't show whether spin–orbit coupling has inverted the bands.", "r²SCAN+rVV10 puts Cu's and Ag's filled d levels too high, so such a compound's gap is typically 0.6 to 1.1 eV too narrow, and can close.", "With spin–orbit coupling a gap in r²SCAN+rVV10 is usually too narrow, unless the bands are inverted, so it needn't be nearer the real one than the gap without."], "caution": "Some of these results are doubtful; see the notes after them.", "values": {"infrared_active_lines": 10, "strongest_line_cm-1": 238, "its_intensity_km_per_mol": 474, "total_intensity_km_per_mol": 985, "highest_polar_longitudinal_frequency_cm-1": 281, "lines": [{"frequency_cm-1": 46, "symmetry": "E (⊥ c)", "relative_intensity": 0, "raman_active": true, "kinetic_energy": "Te 60%, Cu 22%"}, {"frequency_cm-1": 60, "symmetry": "B1", "relative_intensity": null, "raman_active": true, "kinetic_energy": "Cu 60%, Te 40%"}, {"frequency_cm-1": 71, "symmetry": "E (⊥ c)", "relative_intensity": 0, "raman_active": true, "kinetic_energy": "Te 62%, Cu 20%"}, {"frequency_cm-1": 73, "symmetry": "B2 (∥ c)", "relative_intensity": 0, "raman_active": true, "kinetic_energy": "Te 64%, Sn 25%"}, {"frequency_cm-1": 124, "symmetry": "A1", "relative_intensity": null, "raman_active": true, "kinetic_energy": "Te 100%"}, {"frequency_cm-1": 131, "symmetry": "A2", "relative_intensity": null, "raman_active": false, "kinetic_energy": "Te 100%"}, {"frequency_cm-1": 137, "symmetry": "A1", "relative_intensity": null, "raman_active": true, "kinetic_energy": "Te 100%"}, {"frequency_cm-1": 139, "symmetry": "B2 (∥ c)", "relative_intensity": 3, "raman_active": true, "kinetic_energy": "Cu 83%", "motion": "stretches Cu–Te"}, {"frequency_cm-1": 150, "symmetry": "E (⊥ c)", "relative_intensity": 7, "raman_active": true, "kinetic_energy": "Cu 79%", "motion": "stretches Cu–Te"}, {"frequency_cm-1": 163, "symmetry": "B1", "relative_intensity": null, "raman_active": true, "kinetic_energy": "Te 60%, Cu 40%", "motion": "stretches Cu–Te"}, {"frequency_cm-1": 168, "symmetry": "E (⊥ c)", "relative_intensity": 19, "raman_active": true, "kinetic_energy": "Cu 61%, Te 38%", "motion": "stretches Cu–Te"}, {"frequency_cm-1": 178, "symmetry": "E (⊥ c)", "relative_intensity": 23, "raman_active": true, "kinetic_energy": "Sn 51%, Te 48%"}, {"frequency_cm-1": 188, "symmetry": "B2 (∥ c)", "relative_intensity": 17, "raman_active": true, "kinetic_energy": "Sn 56%, Te 43%"}, {"frequency_cm-1": 238, "symmetry": "E (⊥ c)", "relative_intensity": 100, "raman_active": true, "kinetic_energy": "Mg 87%"}, {"frequency_cm-1": 275, "symmetry": "B2 (∥ c)", "relative_intensity": 38, "raman_active": true, "kinetic_energy": "Mg 86%"}]}, "structure": {"cell": {"a": 6.197, "c": 12.299}, "sites": [["Cu", "4d", 0, 0.5, 0.25], ["Mg", "2a", 0, 0, 0], ["Sn", "2b", 0, 0, 0.5], ["Te", "8i", 0.2497, 0.2497, 0.1405]], "relaxed_in": "r²SCAN+rVV10", "starting_structure": "a calculated one from the Open Quantum Materials Database"}, "ground_state": {"method": "r²SCAN+rVV10", "program": "dft", "energy_above_hull_meV_per_atom": 28, "magnetic_order": "none"}, "notes_on_the_results": {"notes": ["The Born charges, as means over directions and each element's atoms, are 0.81 for Cu, 2.03 for Mg, 2.58 for Sn and −1.56 for Te. A line's dipole needn't follow from the mean Born charges, since their principal values run from −2.21 to −1.13 for Te.", "Spin–orbit coupling may invert the bands, and these values, which leave it out, could then be far off."]}, "run_times": {"this_property": ["r²SCAN+rVV10 finite-difference Γ-point phonons with their ground state (8 atoms, 144 k-points): 61 s on 16 vCPUs (AMD EPYC).", "r²SCAN DFPT permittivity and Born charges with their ground state (8 atoms, 144 k-points, 10×10×10 k-mesh for the density and further k-points of its own for the field's response): 90 s on 16 vCPUs (AMD EPYC).", "Together these used 40 vCPU-minutes."]}}